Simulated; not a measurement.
{"formula": "YbAgSn", "space_group": "P-6m2", "property": "electric field gradients and quadrupole couplings", "method": {"name": "r²SCAN", "program": "dft", "known_error": "In our tests on 74 crystals, 83 quadrupole couplings of various elements lay typically 10% from the measured ones, and within 25% four times in five, though small ones can be far off."}, "notes": ["The gradients are for atoms at rest. Vzz is the tensor's principal value of largest size. A site's number counts its element's sites in the structure's order.", "Spin–orbit coupling is left out, which can move the gradients at and beside Yb and Sn. In our tests it moved some heavy elements' by next to nothing, and Bi's in Bi₂Se₃ by over half.", "The remaining notes are on the crystal's structure and ground state.", "r²SCAN binds trivalent Yb too weakly, by about 0.6 eV for each Yb atom beyond its usual error, and divalent YbCl₂ by 0.4, in our tests against measurement. It also puts Yb's filled 4f levels too high, which narrows the gap of a compound of divalent Yb or closes it."], "caution": "Some of these results are doubtful; see the notes after them.", "values": {"sites": {"Yb1": {"Vzz_1e21_V_per_m2": null}, "Yb2": {"Vzz_1e21_V_per_m2": null}, "Ag1": {"Vzz_1e21_V_per_m2": 14.0, "asymmetry": 0.0, "Vzz_axis": "along c"}, "Ag2": {"Vzz_1e21_V_per_m2": 8.26, "asymmetry": 0.0, "Vzz_axis": "along c"}, "Sn1": {"Vzz_1e21_V_per_m2": 5.46, "asymmetry": 0.0}, "Sn2": {"Vzz_1e21_V_per_m2": 17.4, "asymmetry": 0.0}}}, "structure": {"cell": {"a": 4.782, "c": 10.808}, "sites": [["Yb", "1a", 0, 0, 0], ["Yb", "2g", 0, 0, 0.3327], ["Ag", "1d", "1/3", "2/3", 0.5], ["Ag", "2i", "2/3", "1/3", 0.1937], ["Sn", "1f", "2/3", "1/3", 0.5], ["Sn", "2h", "1/3", "2/3", 0.1476]], "relaxed_in": "r²SCAN", "starting_structure": "a measured one from the Crystallography Open Database"}, "ground_state": {"method": "r²SCAN", "program": "dft", "energy_above_hull_meV_per_atom": 0, "magnetic_order": "none"}, "notes_on_the_results": {"notes": ["In 10²¹ V/m², Vzz comes out as −1.34 (asymmetry 0.00) at Yb1 and −0.15 (asymmetry 0.00) at Yb2. That isn't given as a value, since the f shell may be partly filled, and this calculation can't be relied on for which of its orbitals are filled.", "By Löwdin's projections, Ag1's d orbitals hold 9.77 electrons, and dxy + dx²−y² − (dxz + dyz)/2 − dz² is −0.06, with z along the axis of Vzz; Ag2's d orbitals hold 9.76 electrons, and dxy + dx²−y² − (dxz + dyz)/2 − dz² is −0.05, with z along the axis of Vzz. These counts move charge from anions to cations, so they compare only between sites with like neighbours, and to about 0.03 electron. A positive imbalance makes Vzz more positive, but uneven p orbitals, which aren't counted, often outweigh it.", "At Sn1 and Sn2, a coarser mesh of k-points may change the gradient by up to a quarter, or by 0.04 × 10²¹ V/m² where it is small.", "The remaining notes are on the crystal's structure and ground state.", "Spin–orbit coupling takes the ground state's density of states at the Fermi level from 0.82 to 5.26 per eV per atom. So large a change may come from a sharp peak, and is then unreliable."]}, "run_times": {"this_property": ["r²SCAN single point with electric field gradients (9 atoms, 2,312 k-points): 58 s on 16 vCPUs (AMD EPYC).", "r²SCAN single point with electric field gradients (9 atoms, 1,014 k-points): 1.8 min on 4 vCPUs (AMD EPYC).", "r²SCAN single point (9 atoms, 605 k-points): 76 s on 4 vCPUs (AMD EPYC).", "Together these used 28 vCPU-minutes."]}}